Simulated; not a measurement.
{"formula": "Ra4AmO5", "space_group": "I4", "property": "plasma frequency and Fermi velocity", "method": {"name": "r²SCAN", "program": "The DFT code and BoltzTraP2 26.3.1", "known_error": "In our tests on 28 metals, its plasma frequencies missed the measured ones by 13% in the median and were mostly too high, most of all in the magnets Fe and FeSn, at 1.7 and 2.6 times the measured."}, "notes": ["BoltzTraP2 interpolated the bands from 188 irreducible k-points. The sums over the Fermi surface are at 300 K, without spin–orbit coupling. The plasma frequency is Drude's, unscreened. All electrons are taken to have one mean free path λ, which isn't calculated. Correlations that make electrons heavier are left out.", "In reality an actinide's 5f bands are much changed by spin–orbit coupling and by correlation, which are left out, so these figures are only a rough guide wherever those bands reach the Fermi level.", "These are the figures of the magnetic order that is given, and can change much with that order.", "The remaining notes are on the crystal's structure and ground state.", "Nearly all the compounds of Am and Ra from which the hull is built are copies of like elements' compounds, so a missing competing phase is likelier than usual.", "A partly filled 5f shell has several states in r²SCAN, and a calculation can end in one that is up to 0.1 eV per atom above the lowest, with another gap and another ranking of the magnetic orders. In our tests, r²SCAN's volumes for metals with moments on americium ran from 4 to 15% too large. In our tests against measurement, r²SCAN bound trivalent americium too weakly, by about 0.8 eV for each Am atom, and tetravalent by 0.4. So it can make americium divalent where it really isn't.", "The ground state's moments on americium are the spins alone, without the orbital moments that spin–orbit coupling brings. In trivalent americium, the usual kind, the orbital moment cancels the spin, so americium may really have no moment.", "DFT can miss strong correlation in the 5f bands of americium, so the real states at the Fermi level may be quite different.", "Without a U, r²SCAN can turn an insulating oxide or halide with moments into a metal.", "r²SCAN can give a metal moments that are too large, or that the real one lacks, and can choose the wrong order."], "caution": "Some of these results are doubtful; see the notes after them.", "values": {"plasma_frequency_eV": 0.47, "rms_fermi_velocity_1e5_m_per_s": 1.32, "resistivity_times_mean_free_path_1e-16_ohm_m2": 472, "lowest_plasma_frequency_eV": 0.29, "highest_plasma_frequency_eV": 0.54, "resistivity_times_mean_free_path_along_best_axis_1e-16_ohm_m2": 360, "resistivity_times_mean_free_path_along_worst_axis_1e-16_ohm_m2": null}, "structure": {"cell": {"a": 8.731, "c": 5.833}, "sites": [["Ra", "8c", 0.104, 0.2974, 0], ["Am", "2a", 0, 0, 0.4832], ["O", "2a", 0, 0, 0.1043], ["O", "8c", 0.0909, 0.2764, 0.5241]], "relaxed_in": "r²SCAN", "starting_structure": "a guess, made by putting other elements into another crystal's structure, with its cell estimated from like compounds, by learned potentials and a fit to DFT's volumes"}, "ground_state": {"method": "r²SCAN", "program": "dft", "energy_above_hull_meV_per_atom": 32, "magnetic_order": "antiferromagnetic"}, "notes_on_the_results": {"notes": ["The plasma frequency is 0.54 eV in the ab plane and 0.29 along c, with a root mean square of 0.47. On their own k-mesh, these sums have 0.11 states per eV and atom at the Fermi level.", "The resistivity times λ is 360 × 10⁻¹⁶ Ω m² in the ab plane and 1200 along c, with a harmonic mean of 472. A product of over 999 isn't given as a value, since it is only rough, and the k-mesh's noise can make it far too low.", "In this method it has few carriers, whose number rests on a slight overlap of the bands, so these figures are only rough.", "The remaining notes are on the crystal's structure and ground state.", "Spin–orbit coupling takes the ground state's density of states at the Fermi level from 0.14 to 0.00 per eV per atom."]}, "run_times": {"this_property": ["r²SCAN single point with band energies, 5 runs (20 atoms, 192 k-points, spin-polarised): from 2.2 min (bands at 30 k-points) to 20 min (bands at 320 k-points) on 16 vCPUs (Intel Xeon), summing to 51 min.", "BoltzTraP2, band interpolation and Boltzmann transport, 3 runs (20 atoms, 20 bands): from 3 s (30 irreducible k-points) to 6 s (188 irreducible k-points) on 4 vCPUs, summing to 13 s.", "Together these used 14 vCPU-hours."]}}